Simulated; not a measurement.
{"material": "amorphous SiO₂/largely crystalline HfO₂ with an oxide layer of 75% V and 25% Sr", "family": "dipole layers between amorphous silica and largely crystalline hafnia", "design": {"dopant": "V", "codopant": "Sr", "share": 25}, "added_cations_1e14_per_cm2": {"Sr": 1.81, "V": 5.44}, "method": "Learned potentials made this structure. NEP89 quenched the two films, and PET-MAD relaxed them, and then, with every mass set to 25 u, melted the middle of the stack at 5000 K, held it at 3200 K for 4.5 ps, cooled it to 1400 K in 9 ps and then to 100 K, and relaxed it. r²SCAN at 500 eV (PAW, Γ point, dipole correction) then relaxed it for up to 12 steps, towards 0.12 eV/Å. Atoms tagged 0 stayed where the potentials put them, and those tagged 2 moved as one body. The undoped stacks' and crystalline oxides' values were calculated beforehand in the DFT code, with the same PAW files. A threshold shift is the vacuum step of a blank, which is the same stack with a layer of HfO₂, less this stack's.", "check_against_measurements": "This method missed its check: for six elements, differences between mean shifts were 0.32 V off, where 0.25 was allowed and predicting no change gives 0.44. That supports a large change's direction, and not its size. The other quantities are unchecked. Measured with Sr alone, in other stacks: the most negative of five caps of unknown dose (Kirsch et al., Applied Physics Letters, 2008), whose shifts were 0.25 to 0.6 V in size (Sivasubramani et al., VLSI Symposium 2007). No measured shift was compared for V.", "limits": "There is no silicon channel, gate metal or fixed charge, and the layer was put at the interface by hand. The potentials have no explicit long-range electrostatics. PET-MAD's energies favour large dipoles more than r²SCAN's do, so it probably exaggerates differences between layers. The slab's free faces can set its gap. The melt's height is fixed by an assumed volume for each oxide, which the added thickness mostly repeats.", "note": "This is one small glass. Its step scatters from glass to glass by 0.6 to 1.2 V, depending on the layer, so only the mean of many is a prediction. A state's shares are as the DFT code divides it among the atoms, and another division would give other shares.", "zero_of_the_shifts": "The blank only adds HfO₂ to HfO₂, which should shift nothing, yet its vacuum step lies 0.26 ± 0.05 V from that of the stack with no layer, for an unknown cause. So the zero of these shifts is unsure by about that much, and those from the blank were mostly more negative than the measured ones.", "threshold_shift_of_all_cells_V": {"mean": -0.378, "standard_error": 0.071, "cells": 126, "mean_from_the_stack_with_no_layer": -0.111}, "r2SCAN": {"vacuum_step_hafnia_less_silica_eV": -0.728, "slab_gap_eV": 2.324, "highest_filled_state_shares": {"O": 0.94, "Si": 0.0, "Hf": 0.04, "V": 0.01, "Sr": 0.0}, "lowest_empty_state_shares": {"O": 0.26, "Si": 0.0, "Hf": 0.01, "V": 0.72, "Sr": 0.0}, "threshold_shift_V": -1.049, "largest_force_left_eV_per_angstrom": 0.092, "dopants": {"Sr": {"effective_coordination_number": 6.18, "oxygen_bond_angstrom": 2.674, "share_of_its_oxygens_on_Si": 0.42, "share_of_its_oxygens_on_Hf": 0.5}, "V": {"effective_coordination_number": 3.69, "oxygen_bond_angstrom": 1.704, "share_of_its_oxygens_on_Si": 0.29, "share_of_its_oxygens_on_Hf": 0.33}}, "Si_O_Si_bridges": 43, "oxygens_on_one_Si": 10, "O_O_bonds": 0}, "structure_from_the_learned_potentials": {"cell_angstrom": [10.5, 10.5, 30.0], "elements": "O O Si O Si Si Si O O O O Si O O O O O O O Si O Si O Si O Si Si O O Si O Si O O O O O Si O O Si O Si Si O O Si O O O O Si Si O O O Si O Si O O O O O O O O Si O Si Si O O O O O Hf O O Hf Hf Hf O O Hf O O O O O Hf O O Hf Hf Hf Hf O O O O O Hf O Hf O O O Hf O O O O O O O Hf Hf Hf Hf Hf O Hf Hf O O O O O O Hf O O Hf O O O Hf O O Hf O O O O V O V O O O V O O O V O V Sr O O O O Sr O O O O V", "tags": "1010111001001001011010101001001001000011101110100000010011100111011000101121211111112112222112121211112112212112222211111121211111112111122111111111111111111111111111111", "positions_angstrom": [[1.593, 2.172, 11.288], [4.858, 1.587, 7.608], [4.985, 6.866, 9.466], [4.294, 5.002, 6.686], [0.343, 4.367, 11.864], [5.505, 5.83, 15.561], [1.083, 7.976, 15.499], [9.667, 4.363, 6.09], [8.791, 8.791, 8.234], [5.169, 7.287, 14.897], [9.619, 6.216, 7.754], [8.195, 3.984, 6.711], [4.054, 5.963, 10.44], [8.882, 0.385, 5.139], [7.023, 5.058, 6.355], [10.163, 3.823, 10.461], [2.601, 3.229, 5.874], [7.842, 10.332, 16.396], [7.931, 2.4, 10.632], [2.325, 1.642, 5.975], [3.26, 0.903, 15.954], [7.65, 1.052, 5.985], [1.003, 8.362, 13.87], [9.894, 7.629, 8.49], [5.826, 8.365, 12.673], [5.708, 5.776, 6.943], [1.197, 8.036, 6.214], [9.903, 5.729, 12.222], [0.794, 8.129, 7.812], [0.125, 5.529, 6.66], [5.935, 8.002, 10.164], [8.999, 10.402, 8.239], [2.305, 1.253, 7.578], [6.792, 6.242, 16.481], [0.942, 1.291, 5.233], [7.701, 0.554, 7.537], [5.988, 5.991, 8.53], [3.509, 1.893, 8.485], [8.73, 4.317, 15.182], [8.03, 7.538, 11.779], [4.591, 7.698, 13.466], [0.524, 9.231, 5.362], [6.795, 8.591, 11.416], [2.014, 8.683, 12.644], [3.936, 6.299, 12.925], [8.339, 3.732, 8.308], [2.958, 6.092, 11.633], [3.242, 3.494, 8.495], [4.696, 9.592, 7.051], [5.389, 7.23, 6.281], [7.774, 2.646, 5.932], [4.857, 0.524, 6.35], [4.173, 8.086, 6.959], [8.038, 5.203, 10.453], [3.883, 7.493, 8.452], [3.593, 0.827, 5.366], [8.599, 3.739, 9.924], [1.78, 9.96, 11.671], [8.96, 6.406, 11.062], [1.544, 5.079, 7.32], [6.196, 0.616, 5.452], [0.079, 3.401, 13.153], [7.561, 1.949, 14.165], [9.914, 7.229, 10.052], [0.556, 6.672, 5.594], [9.288, 0.405, 9.736], [2.076, 7.452, 11.579], [10.387, 0.167, 5.719], [2.803, 8.039, 6.098], [2.924, 4.26, 7.09], [8.437, 0.863, 11.036], [10.269, 0.291, 7.329], [4.861, 2.882, 21.58], [8.326, 1.16, 22.064], [5.913, 4.642, 23.037], [2.953, 1.24, 20.118], [1.638, 6.388, 24.014], [4.863, 6.4, 21.597], [2.019, 3.145, 18.295], [1.372, 6.462, 20.186], [6.579, 6.233, 18.489], [3.276, 1.337, 18.011], [2.604, 8.065, 16.144], [8.358, 8.186, 21.996], [9.323, 1.14, 23.792], [7.381, 2.868, 20.415], [0.391, 0.97, 20.651], [5.911, 1.141, 23.044], [8.109, 2.889, 24.139], [2.968, 8.14, 23.975], [6.801, 6.394, 22.419], [5.622, 0.044, 14.629], [4.502, 7.036, 18.271], [1.638, 9.885, 24.018], [3.866, 8.118, 22.11], [6.801, 2.891, 22.419], [1.36, 2.895, 20.24], [8.107, 6.384, 24.134], [7.441, 6.394, 20.422], [0.445, 4.682, 20.808], [7.387, 10.016, 20.372], [9.792, 6.391, 19.369], [9.325, 4.64, 23.779], [1.199, 0.565, 18.093], [6.339, 2.886, 18.531], [2.964, 1.138, 23.965], [10.386, 2.882, 23.076], [4.862, 2.613, 14.737], [6.801, 9.892, 22.422], [8.296, 4.623, 22.067], [2.353, 6.355, 22.161], [8.107, 9.886, 24.145], [10.386, 6.387, 23.078], [10.385, 9.886, 23.087], [5.91, 8.142, 23.046], [0.598, 4.635, 24.852], [3.888, 4.649, 22.104], [3.904, 1.146, 22.118], [6.885, 10.129, 18.271], [8.946, 4.654, 20.147], [3.53, 4.766, 18.236], [7.9, 4.623, 18.394], [9.323, 8.14, 23.788], [8.834, 8.154, 19.98], [2.966, 4.642, 23.964], [2.792, 8.068, 20.379], [1.838, 5.969, 18.324], [2.367, 9.969, 22.099], [9.26, 9.948, 18.787], [5.418, 4.711, 19.117], [10.073, 0.217, 17.044], [4.843, 9.882, 21.587], [0.598, 1.14, 24.861], [8.929, 1.211, 20.1], [6.8, 3.098, 16.524], [0.337, 8.428, 20.326], [9.891, 2.947, 19.424], [1.637, 2.887, 24.012], [0.597, 8.134, 24.859], [7.91, 1.463, 18.322], [1.737, 9.899, 20.087], [2.951, 4.637, 20.266], [9.901, 1.514, 15.428], [2.36, 2.845, 22.13], [8.049, 9.575, 13.929], [10.312, 1.714, 13.713], [1.893, 4.867, 11.706], [7.34, 0.249, 14.779], [4.412, 2.957, 17.751], [3.451, 8.839, 13.411], [4.256, 5.226, 16.337], [2.646, 1.007, 11.437], [9.376, 0.955, 12.354], [0.135, 9.118, 16.176], [5.382, 0.923, 18.597], [3.87, 8.409, 17.413], [0.271, 6.598, 15.636], [7.282, 3.532, 15.012], [8.602, 6.872, 14.501], [7.304, 10.139, 11.211], [1.215, 0.997, 13.726], [7.397, 8.122, 18.479], [3.602, 1.163, 9.929], [10.481, 4.756, 17.137], [3.158, 9.61, 18.423], [5.273, 9.21, 17.038], [3.691, 1.214, 12.82], [6.249, 4.886, 14.405], [4.22, 1.182, 14.55]]}, "structure_after_r2SCAN": {"cell_angstrom": [10.5, 10.5, 30.0], "elements": "O O Si O Si Si Si O O O O Si O O O O O O O Si O Si O Si O Si Si O O Si O Si O O O O O Si O O Si O Si Si O O Si O O O O Si Si O O O Si O Si O O O O O O O O Si O Si Si O O O O O Hf O O Hf Hf Hf O O Hf O O O O O Hf O O Hf Hf Hf Hf O O O O O Hf O Hf O O O Hf O O O O O O O Hf Hf Hf Hf Hf O Hf Hf O O O O O O Hf O O Hf O O O Hf O O Hf O O O O V O V O O O V O O O V O V Sr O O O O Sr O O O O V", "tags": "1010111001001001011010101001001001000011101110100000010011100111011000101121211111112112222112121211112112212112222211111121211111112111122111111111111111111111111111111", "positions_angstrom": [[1.511, 2.366, 11.135], [4.858, 1.587, 7.608], [4.997, 6.894, 9.464], [4.294, 5.002, 6.686], [0.29, 4.538, 11.836], [5.336, 6.24, 15.522], [0.882, 8.313, 15.405], [9.667, 4.363, 6.09], [8.791, 8.791, 8.234], [5.004, 7.7, 14.859], [9.619, 6.216, 7.754], [8.195, 3.984, 6.711], [4.055, 6.077, 10.5], [8.882, 0.385, 5.139], [7.023, 5.058, 6.355], [10.113, 3.98, 10.439], [2.601, 3.229, 5.874], [7.622, 10.767, 16.346], [7.888, 2.487, 10.587], [2.325, 1.642, 5.975], [3.097, 1.353, 15.891], [7.65, 1.052, 5.985], [0.873, 8.619, 13.758], [9.894, 7.629, 8.49], [5.725, 8.548, 12.574], [5.708, 5.776, 6.943], [1.197, 8.036, 6.214], [9.825, 5.856, 12.225], [0.794, 8.129, 7.812], [0.125, 5.529, 6.66], [5.945, 8.07, 10.082], [8.999, 10.402, 8.239], [2.305, 1.253, 7.578], [6.617, 6.671, 16.436], [0.942, 1.291, 5.233], [7.701, 0.554, 7.537], [5.988, 5.991, 8.53], [3.509, 1.893, 8.485], [8.536, 4.648, 15.104], [7.959, 7.658, 11.758], [4.455, 7.991, 13.395], [0.524, 9.231, 5.362], [6.738, 8.71, 11.349], [1.885, 8.896, 12.526], [3.789, 6.562, 12.951], [8.339, 3.732, 8.308], [2.889, 6.286, 11.622], [3.242, 3.494, 8.495], [4.696, 9.592, 7.051], [5.389, 7.23, 6.281], [7.774, 2.646, 5.932], [4.857, 0.524, 6.35], [4.173, 8.086, 6.959], [7.964, 5.292, 10.446], [3.883, 7.493, 8.452], [3.593, 0.827, 5.366], [8.556, 3.836, 9.919], [1.602, 10.162, 11.553], [8.882, 6.5, 11.065], [1.544, 5.079, 7.32], [6.196, 0.616, 5.452], [0.058, 3.555, 13.106], [7.385, 2.289, 14.098], [9.878, 7.27, 10.053], [0.556, 6.672, 5.594], [9.276, 0.454, 9.722], [2.003, 7.643, 11.484], [10.387, 0.167, 5.719], [2.803, 8.039, 6.098], [2.924, 4.26, 7.09], [8.389, 0.957, 10.985], [10.269, 0.291, 7.329], [4.575, 3.389, 21.507], [8.039, 1.66, 21.993], [5.618, 5.15, 22.971], [2.68, 1.727, 20.044], [1.343, 6.897, 23.948], [4.583, 6.907, 21.524], [1.75, 3.617, 18.232], [1.102, 6.955, 20.107], [6.321, 6.711, 18.438], [3.038, 1.804, 17.956], [2.389, 8.464, 16.054], [8.059, 8.686, 21.932], [9.028, 1.648, 23.726], [7.108, 3.361, 20.354], [0.119, 1.451, 20.557], [5.616, 1.65, 22.978], [7.814, 3.398, 24.072], [2.672, 8.648, 23.909], [6.506, 6.902, 22.353], [5.423, 0.408, 14.555], [4.264, 7.528, 18.206], [1.343, 10.394, 23.951], [3.581, 8.622, 22.056], [6.506, 3.399, 22.353], [1.085, 3.379, 20.179], [7.812, 6.892, 24.068], [7.171, 6.884, 20.356], [0.17, 5.174, 20.747], [7.112, 10.507, 20.302], [9.521, 6.882, 19.312], [9.03, 5.148, 23.713], [0.957, 1.004, 17.991], [6.083, 3.367, 18.475], [2.668, 1.646, 23.899], [10.091, 3.39, 23.01], [4.729, 2.996, 14.591], [6.506, 10.4, 22.356], [7.997, 5.126, 22.006], [2.072, 6.862, 22.096], [7.812, 10.394, 24.079], [10.09, 6.896, 23.012], [10.09, 10.394, 23.021], [5.616, 8.65, 22.98], [0.303, 5.143, 24.786], [3.603, 5.16, 22.048], [3.618, 1.655, 22.064], [6.617, 10.6, 18.215], [8.676, 5.146, 20.1], [3.264, 5.231, 18.183], [7.635, 5.089, 18.341], [9.028, 8.648, 23.722], [8.562, 8.647, 19.926], [2.67, 5.15, 23.898], [2.524, 8.556, 20.302], [1.567, 6.441, 18.249], [2.086, 10.466, 22.033], [8.992, 10.414, 18.717], [5.153, 5.193, 19.051], [9.864, 0.548, 16.97], [4.559, 10.39, 21.518], [0.303, 1.648, 24.795], [8.659, 1.698, 20.033], [6.562, 3.523, 16.447], [0.062, 8.925, 20.258], [9.617, 3.436, 19.373], [1.342, 3.395, 23.946], [0.302, 8.642, 24.793], [7.627, 1.934, 18.262], [1.486, 10.37, 20.026], [2.68, 5.144, 20.195], [9.744, 1.812, 15.331], [2.076, 3.347, 22.063], [7.844, 9.89, 13.9], [10.226, 1.891, 13.652], [1.83, 5.057, 11.688], [7.141, 0.601, 14.714], [4.154, 3.429, 17.694], [3.333, 9.132, 13.242], [4.078, 5.667, 16.296], [2.524, 1.18, 11.38], [9.278, 1.106, 12.328], [-0.081, 9.469, 16.052], [5.114, 1.392, 18.534], [3.638, 8.88, 17.327], [0.053, 6.949, 15.562], [7.076, 3.888, 14.929], [8.351, 7.235, 14.498], [7.248, 10.248, 11.13], [1.118, 1.14, 13.684], [7.133, 8.6, 18.415], [3.581, 1.19, 9.935], [10.214, 5.144, 17.108], [2.922, 10.073, 18.343], [5.036, 9.681, 16.944], [3.518, 1.508, 12.756], [6.083, 5.302, 14.36], [4.05, 1.568, 14.485]]}, "run_times": ["melt and quench of 2 cells with the learned potential PET-MAD, 64 runs (169 atoms): 2,301 to 7,429 s each on 4 vCPUs (AMD EPYC, Intel Xeon).", "r²SCAN relaxation, 128 runs (169 atoms): 111 to 795 s each on 16 vCPUs (AMD EPYC, Intel Xeon).", "HSE06 single point, 4 runs (169 atoms): 723 to 1,147 s each on 16 vCPUs (AMD EPYC, Intel Xeon)."]}